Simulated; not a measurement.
{"formula": "Cu2InAlTe4", "space_group": "I-42m", "property": "point defect", "of": {"defect": "interstitial H"}, "method": {"name": "HSE06 supercell at one k-point, with the atoms held where r²SCAN+rVV10 left them after a search in PBEsol, and corrected for its size", "program": "VASP 6.6.1, with our DFT code for the band gap and the permittivities, and pydefect 0.10.1 for the correction", "known_error": "Hydrogen's levels were 0.09 eV from measured ones on average in eight semiconductors."}, "notes": ["Charges from +1 to −1 were calculated, in a supercell of 48 atoms whose images lie 11.4 Å apart. There, at one mean-value k-point, away from Γ, VASP relaxed eleven defect structures with PBEsol, and then, with r²SCAN+rVV10, the best at each charge that the defect held. A relaxation stops, often at its first step in the second functional, once it is predicted to gain under 4 meV more in the first or 8 meV in the second, and that gain is counted. One that runs out of steps may have up to 50 meV left. The size correction (after Kumagai and Oba) uses a static permittivity of 11.5 to 12.0 by axis.", "Only its likeliest places were calculated, so a lower one may have been missed. Only the nearest neighbours are listed, so longer bonds may be left out.", "The remaining notes are on the crystal's structure and ground state.", "r²SCAN+rVV10 puts Cu's and Ag's filled d levels too high, so such a compound's gap is typically 0.6 to 1.1 eV too narrow, and can close.", "With spin–orbit coupling a gap in r²SCAN+rVV10 is usually too narrow, so it needn't be nearer the real one than the gap without."], "structure": {"cell": {"a": 6.1, "c": 12.197}, "sites": [["Cu", "4d", 0, 0.5, 0.25], ["In", "2a", 0, 0, 0], ["Al", "2b", 0, 0, 0.5], ["Te", "8i", 0.2372, 0.2372, 0.3638]], "relaxed_in": "r²SCAN+rVV10", "starting_structure": "a calculated one from the Alexandria database"}, "values": {"host_band_gap_eV": 1.19, "stable_charges": [1, -1], "transition_levels": [{"charges": "+1/-1", "above_valence_band_eV": 0.54, "below_conduction_band_eV": 0.65}]}, "ground_state": {"method": "r²SCAN+rVV10", "program": "our DFT code", "energy_above_hull_meV_per_atom": 3, "magnetic_order": "none"}, "notes_on_the_results": {"notes": ["VASP then ran HSE06 on two of the defect's structures and on the perfect cell, with the atoms held. Those are the states that were stable in r²SCAN or might become so, and the hybrid hasn't tested any other charge. The valence-band top is the perfect cell's highest level, moved by r²SCAN's step from its k-point to the true top, and the gap of 1.2 eV is HSE06's by our DFT code. These values leave out spin–orbit coupling, which narrows the ground state's gap by 0.16 eV.", "As the Fermi level rises through the gap, the defect's charge goes from +1 to −1. (+1/−1) lies 0.54 eV above the valence-band top and 0.65 eV below the conduction-band bottom. It takes more than one electron at once (negative U), and there the charge 0 lies 0.50 eV higher by a hydrogen-like estimate.", "Counting from the valence-band top, the study from r²SCAN+rVV10's energies, in the same gap, has (+1/−1) at 0.52 eV.", "At a charge of +1, it has 1 Cu at 1.70 Å and 1 Te at 1.76 Å. At a charge of −1, it has 1 Al at 1.66 Å and 1 In at 2.09 Å."]}, "run_times": {"this_property": ["Our DFT code, r²SCAN single point, 2 runs (8 atoms): 9 s (75 k-points) and 13 s (200 k-points) on 4 vCPUs (AMD EPYC).", "Our DFT code, r²SCAN single point with band energies, 3 runs (8 atoms): from 9 s (5×5×5 k-mesh, bands at 7 k-points) to 28 s (5×5×5 k-mesh, bands at 70 k-points) on 4 vCPUs, summing to 46 s.", "Our DFT code, HSE06 single point with band energies (8 atoms, 75 k-points, bands at 2 k-points): 67 s on 16 vCPUs (AMD EPYC).", "Our DFT code, r²SCAN DFPT Γ-point phonons, permittivity and Born charges with their ground state (8 atoms, 200 k-points, further k-points of its own for the field's response): 75 s on 16 vCPUs (AMD EPYC).", "pydefect, finite-size charge corrections, 13 runs: 2 to 3 s each on 4 vCPUs (AMD EPYC), summing to 34 s.", "Its runs, timed or not, include those on the perfect crystal, and the semilocal search for the defect's structures."]}}